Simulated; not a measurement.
{"formula": "NaPuSiS4", "space_group": "P-1", "property": "effective masses", "method": {"name": "r²SCAN without spin–orbit coupling or phonons, as the bare bands' conductivity masses, averaged over each edge's carriers at 300 K", "program": "The DFT code and BoltzTraP2 26.3.1"}, "notes": ["A carrier's mass is the harmonic mean over directions.", "The distance to the next band is the least at one k-point, among the states within 0.1 eV of the edge.", "A density-of-states mass is that of one band with both spins which would hold as many carriers.", "The moments are held in their order, which a real crystal may have lost at 300 K. Another order, even of nearly the same energy, can halve or double a heavy mass.", "Values are capped at 50 mₑ. A heavier mass is only rough, and the interpolation's noise can make it far too light.", "In reality an actinide's 5f bands are much changed by spin–orbit coupling and by correlation, which are left out, so the figures for any edge that is made of them are only a rough guide.", "Coordinates of k are in the reciprocal axes of the conventional cell.", "The remaining notes are on the crystal's structure and ground state.", "A partly filled 5f shell has several states in r²SCAN, and a calculation can end in one that is up to 0.1 eV per atom above the lowest, with another gap and another ranking of the magnetic orders. An order of the 5f electrons can distort a crystal far more here than it really does: in our tests it strained a cubic one by 3.5%.", "r²SCAN puts the filled 5f levels of plutonium too high and the empty ones too low, so the real gap may be much wider than r²SCAN's.", "With spin–orbit coupling a gap in r²SCAN is usually too narrow, so it needn't be nearer the real one than the gap without.", "r²SCAN can choose the wrong magnetic order, or give one to a crystal that really has none."], "caution": "Some of these results are doubtful; see the notes after them.", "values": {"electron_mass_mₑ": 10, "electron_masses_by_direction_mₑ": {"at 4° from [1−10]": 3.7, "at 3° from [110]": "over 50", "at 2° from the normal to the ab plane": "over 50"}, "electron_density_of_states_mass_mₑ": 10, "effective_density_of_conduction_states_at_300_K_per_cm3": 8.2e+20, "conduction_bottom_at": "zone-boundary point k = (0, 0, 0.5)", "distance_to_the_next_conduction_band_of_its_spin_eV": 0.03, "distance_to_the_conduction_bottom_of_the_other_spin_eV": 1.59, "hole_mass_mₑ": 28, "hole_masses_by_direction_mₑ": {"along b": 12, "at 6° from a": 46, "normal to the ab plane": "over 50"}, "hole_density_of_states_mass_mₑ": 10, "effective_density_of_valence_states_at_300_K_per_cm3": 8.3e+20, "valence_top_at": "Γ", "distance_to_the_next_valence_band_of_its_spin_eV": 0.0, "distance_to_the_valence_top_of_the_other_spin_eV": 1.13}, "structure": {"cell": {"a": 6.508, "b": 6.747, "c": 7.936, "alpha": 87.45, "beta": 72.05, "gamma": 84.84}, "sites": [["Na", "2i", 0.2314, 0.1984, 0.0582], ["Pu", "2i", 0.2719, 0.2907, 0.55], ["Si", "2i", 0.2747, 0.7562, 0.3086], ["S", "2i", 0.0694, 0.7916, 0.1496], ["S", "2i", 0.0901, 0.7149, 0.5799], ["S", "2i", 0.4755, 0.996, 0.2778], ["S", "2i", 0.4923, 0.4921, 0.7556]], "relaxed_in": "r²SCAN", "starting_structure": "a calculated one from the Alexandria database"}, "ground_state": {"method": "r²SCAN", "program": "dft", "energy_above_hull_meV_per_atom": 0, "magnetic_order": "ferromagnetic", "kind_of_order_is_decided_in_this_method": false}, "notes_on_the_results": {"notes": ["The conduction band comes within 0.02 eV of its bottom at Γ too.", "Electrons, whose edge lies at the zone-boundary point k = (0, 0, 0.5): 3.74 mₑ at 4° from [1−10], 59 at 3° from [110] and 460 at 2° from the normal to the ab plane, with a harmonic mean of 10.5. Their band comes within 0.02 eV of that edge at Γ, where the gap counts as direct. Their density-of-states mass, that of one band with both spins which would hold as many carriers as all their valleys do, is 10.3 mₑ. At the edge's own wavevector, the next band of its spin lies 0.24 eV higher. Among the states within 0.1 eV of the edge, that vertical distance falls to about 0.03 eV. The other spin's edge lies about 1.59 eV higher.", "Holes, whose edge lies at Γ: 12.5 mₑ along b, 45.7 at 6° from a and 190 normal to the ab plane, with a harmonic mean of 27.9. Their density-of-states mass, that of one band with both spins which would hold as many carriers as all their valleys do, is 10.3 mₑ. At the edge's own wavevector, the next band of its spin lies 0.06 eV lower. Among the states within 0.1 eV of the edge, that vertical distance falls to zero. The other spin's edge lies about 1.13 eV lower.", "The gap of these bands, 0.83 eV, is well under HSE06's, 2.87, so their edges may be other states than the real ones, or have other shapes.", "The remaining notes are on the crystal's structure and ground state.", "The crystal's relaxation began in space group P2_1/m with 14 atoms in the primitive cell, and didn't keep that symmetry.", "One compound that might be among its lowest competing phases, Pu₄Si₃S₁₂ (structure by analogy, space group R3c, with 38 atoms in its primitive cell), went uncalculated, so the energy above the hull may be too low.", "The ground state's moments on plutonium are the spins alone, without the orbital moments that spin–orbit coupling brings. The real moments on plutonium, and their order, may be quite different, or they may vanish.", "The magnetic order is undecided, since an order that lay near or below parallel spins in rougher runs has no final run on this structure."], "on_the_method": {"known_error": "We have no test on magnets or on bands as narrow as its electrons' and holes', whose masses depend strongly on the functional, and whose real carriers often hop as small polarons."}}, "run_times": {"this_property": ["r²SCAN single point with band energies, 4 runs (14 atoms, 120 k-points, spin-polarised): from 99 s to 3.5 min (both of those: bands at 320 k-points) on 16 vCPUs, summing to 9.9 min.", "BoltzTraP2, band interpolation and Boltzmann transport (14 atoms, 10 bands, 359 irreducible k-points): 6 s on 4 vCPUs (AMD EPYC).", "Together these used 2.6 vCPU-hours."]}}